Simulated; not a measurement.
{"formula": "LaMgCu2Si2", "space_group": "P-3m1", "property": "Bader charges", "method": {"name": "r²SCAN, with Bader's analysis of the density", "program": "our DFT code", "known_error": "In our tests on over 100 crystals, our DFT code's and VASP's mean charges of an element differed by 0.01 e in the median, and by about 0.3 e at most, in perchlorates, where our DFT code's match a calculation with all the electrons."}, "notes": ["A Bader charge is not an oxidation state: in a salt it's usually smaller, and in an alloy it also counts how the atoms share the space.", "Our own script averages the atoms' charges, and gives any maximum of the density on a bond between two like atoms of a non-metal or metalloid to those atoms.", "Electrons between the atoms, as in an electride, count as an atom's unless the density has a maximum there."], "values": {"mean_charges_e": {"La": 1.47, "Mg": 1.62, "Cu": -0.61, "Si": -0.93}, "mean_basin_volumes_Å3": {"La": 22.5, "Mg": 5.4, "Cu": 17.0, "Si": 22.3}}, "structure": {"cell": {"a": 4.146, "c": 7.156}, "sites": [["La", "1a", 0, 0, 0], ["Mg", "1b", 0, 0, 0.5], ["Cu", "2d", "1/3", "2/3", 0.3284], ["Si", "2d", "1/3", "2/3", 0.7162]], "relaxed_in": "r²SCAN", "starting_structure": "a calculated one from the Alexandria database"}, "ground_state": {"method": "r²SCAN", "program": "our DFT code", "energy_above_hull_meV_per_atom": 43, "magnetic_order": "none"}, "run_times": {"this_property": ["Our DFT code, r²SCAN single point with Bader charges (6 atoms, 972 k-points): 18 s on 4 vCPUs (AMD EPYC)."]}}